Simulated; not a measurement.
{"formula": "CaBi2GaO6", "space_group": "R3", "property": "magnetic ground state among collinear orders", "method": {"name": "r²SCAN", "program": "dft", "known_error": "On insulators without a U in our tests, it told rightly whether a magnet has a net moment or is an antiferromagnet in 124 of 135, missed measured ordered moments by 0.4 μB on average, and gave an order to 9 of 22 that really have none. Its competing phases and elements may have used any of our builds. Put on one zero, their energies agreed within 0.13 meV per atom in nine of ten, but about one magnetic run in fifty ended in another state."}, "notes": ["The moments are spins alone, and a site's is that within a sphere whose radius is about 0.4 of its atom's shortest bond.", "A label such as Bi1 counts that element's sites, in the structure's order.", "The values with spin–orbit coupling rest on a further run, with no atom moved and the spins started along c. All the others leave it out."], "caution": "Some of these results are doubtful; see the notes after them.", "values": {"magnetic_order": "ferromagnetic", "kind_of_order_is_decided_in_this_method": false, "net_moment_μB_per_formula_unit": 1.0, "magnetisation_T": 0.085, "site_moments_μB": {"Bi1": 0.11, "O1": 0.09, "O2": 0.18}, "with_spin_orbit": {"sizes_of_spin_moments_μB": {"O": 0.13}, "net_spin_moment_μB_per_formula_unit": 1.0}, "without_it_on_the_same_k_points": {"sizes_of_spin_moments_μB": {"O": 0.13}, "net_spin_moment_μB_per_formula_unit": 1.0}, "list_of_orders": [{"order": "parallel spins", "energy_meV_per_magnetic_atom": 0}, {"order": "spins opposed in none of the O2–O2 pairs at 2.66 Å and all at 4.97 Å", "energy_meV_per_magnetic_atom": 0.6}, {"order": "spins opposed in 2/3 of the O2–O2 pairs at 2.66 Å and 2/3 at 4.97 Å", "energy_meV_per_magnetic_atom": 1.5}, {"order": "spins opposed in 2/3 of the O2–O2 pairs at 2.66 Å and 1/3 at 4.97 Å", "energy_meV_per_magnetic_atom": 1.6}]}, "structure": {"cell": {"a": 5.67, "c": 14.802}, "sites": [["Ca", "3a", 0, 0, 0], ["Bi", "3a", 0, 0, 0.2146], ["Bi", "3a", 0, 0, 0.723], ["Ga", "3a", 0, 0, 0.5094], ["O", "9b", 0.0027, 0.4058, 0.7806], ["O", "9b", 0.0064, 0.7324, 0.6047]], "relaxed_in": "r²SCAN", "starting_structure": "a calculated one from the Alexandria database"}, "ground_state": {"method": "r²SCAN", "program": "dft", "energy_above_hull_meV_per_atom": 100}, "notes_on_the_results": {"notes": ["By their coarse meshes of k-points, the list's energies can be several meV off.", "The magnetic order is undecided, since the lowest states are too close to rank with confidence. One of them has opposed spins and no net moment, and the values are for another.", "This is the lowest state found from ten collinear starts. The list's distances and energies, per magnetic atom, are from rougher runs with fewer k-points, on the structure relaxed from parallel spins. With the full k-points, and relaxed only where that promised a gain, the best other state lies 0.6 meV per magnetic atom higher. The gap depends on the order: in r²SCAN and on the same k-points, another state, with opposed spins and no net moment, has a gap that is 0.12 eV wider. The list leaves out the state without moments, which lies at +31. The atoms that count as magnetic here are half of the Bi and half of the O.", "In r²SCAN, a gap as narrow as this crystal's is often half the real one, or less.", "By the formula's charges, its Bi has a partly filled s shell, so in the real crystal those ions may split into two valences, and have no moments. In our tests the lowest forms of BaBiO₃, SrBiO₃ and BiO₂ had two Bi sites and no moments."]}}